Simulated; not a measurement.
{"property": "migration barrier of a dopant or an impurity", "host": "ZrSiO4", "host_structure": "zircon-type", "guest": "Sb", "defect": "interstitial Sb", "charge": 3, "unpaired_electrons": 0, "choice_of_charge": "A rough first look in r²SCAN tried the charges +5, +3, +1 and −1. This one was taken as the lowest of those over part of the gap. It needn't be the stable one at a given Fermi level.", "definition": "The highest point of the lowest path that was found on which the guest can travel without end in at least one direction, counted from the defect's lowest form (a form is a relaxed local minimum), at a fixed charge and spin. As for diffusion in equilibrium, the path needn't pass through that form, though a guest that starts there has to get out of it first. The guest may take a host atom's site while that atom stays beside it (within 3.3 Å for the lowest form, unless the path has a lower one, and about 4.7 Å on the way, or 0.3 Å more in the larger cell). It leaves out the energy to form the defect, and any trapping at others.", "method": "Plane-wave PAW DFT in our DFT code, on the host's r²SCAN lattice, with the supercell fixed and all atoms free. Forms were relaxed from many starts and joined by climbing-image elastic bands, in r²SCAN at 420 eV, in 96 sites with one mean-value k-point. The search then went on from its low forms and hops in 324 sites with the Γ point. In all it took 115 relaxations and 126 bands in r²SCAN. r²SCAN's barrier is from single points on the deciding structures, at 520 eV with one mean-value k-point. HSE06's adds to each of those the change from r²SCAN to HSE06 in the 96-site cell, where both relaxed the forms and the bands. HSE06 had no search of its own. The barrier has no spin polarisation. Single points at 420 eV, with the searches' k-points, then tested the lowest form and the highest saddle against r²SCAN's triplet and, if that lay under 2.5 eV above, against a start with opposite spins. Warnings about magnetism can come from those. A charged cell has a uniform background, and no correction, which would nearly cancel in a barrier. There is no zero-point, thermal, spin–orbit or added dispersion term.", "known_errors": "Against measured barriers of interstitials, r²SCAN missed 13 in covalent semiconductors, mostly silicon, by 0.11 eV on average (at worst 0.75 too low); 5 of H, Li and He in TiO₂, SnO₂ and In₂O₃ by 0.42 eV on average (at worst 1.15 too low); and 10 loosely measured ones, most in nitrides, by 0.43 eV on average (at worst 1.15 too low). HSE06 did about as well. None was of a halogen or in HfO₂, ZrO₂ or Al₂O₃, and a measured barrier can include trapping or be along a harder direction. The search can miss a lower form or path. A second one, with other random starts and twice the effort, moved 3 of 97 barriers by over 0.1 eV. VASP, on the same structures, came within 0.02 eV of 18 r²SCAN barriers of closed-shell defects in hosts with a gap, on average, and 0.11 at worst.", "migration_barrier_eV": {"r2SCAN": 1.7, "HSE06": 1.9}, "r2SCAN_barrier_is_for_travel": "along [0 0 1]", "directions": {"about": "These are r²SCAN's as relaxed, and those by extent count from form A. Directions and planes are in the conventional cell, and stand for their equivalents, which together may span more dimensions than one path does. All but the lowest had a lighter search, and so are upper bounds.", "r2SCAN_barriers_by_extent_of_travel_eV": {"along [0 0 1]": 1.7, "in all three dimensions": 2.4}, "if_it_never_rests_on_a_host_site": {"r2SCAN_barrier_eV": 0.86, "from_a_form_whose_r2SCAN_energy_is_eV": 0.85, "which_is": "Sb between the sites, with a displaced Si atom 3.2 Å from it. Nearest to the guest are 2 O at 1.93 to 1.94 Å and 1 O at 2.25 Å."}}, "path": {"about": "Structures and energies here are r²SCAN's as relaxed, before the final single points, and energies count from form A. A letter stands for all of a form's copies by symmetry, and a hop may be taken either way. Up to five of the lowest forms are listed, with those on the path. Other atoms than those named may lie well off their sites.", "forms": {"A": {"r2SCAN_energy_eV": 0.0, "is": "Sb 0.6 Å from a site of Zr, with a displaced Zr atom 2.7 Å from it. Nearest to the guest are 4 O at 1.92 to 2.19 Å."}, "B": {"r2SCAN_energy_eV": 0.85, "is": "Sb between the sites, with a displaced Si atom 3.2 Å from it. Nearest to the guest are 2 O at 1.93 to 1.94 Å and 1 O at 2.25 Å."}, "C": {"r2SCAN_energy_eV": 0.9, "is": "Sb 0.4 Å from a site of Zr, with a displaced Zr atom 2.8 Å from it. Nearest to the guest are 3 O at 1.96 to 2.05 Å and 1 O at 2.33 Å."}, "D": {"r2SCAN_energy_eV": 1.01, "is": "Sb between the sites. Nearest to the guest are 4 O at 1.91 to 2.20 Å."}, "E": {"r2SCAN_energy_eV": 1.01, "is": "Sb between the sites, with a displaced Si atom 3.1 Å from it. Nearest to the guest are 2 O at 1.90 to 1.98 Å and 2 O at 2.18 to 2.31 Å."}, "F": {"r2SCAN_energy_eV": 1.4, "is": "Sb between the sites. Nearest to the guest are 6 O at 2.05 to 2.37 Å."}}, "hops": [{"hop": 1, "between": ["F", "F"], "largest_moves": "Sb by 1.3 Å", "r2SCAN_energies_along_it_eV": [1.4, 1.51, 1.7, 1.51, 1.4], "is_the_highest": true}, {"hop": 2, "between": ["F", "F"], "largest_moves": "O by 0.6 Å, O by 0.6 Å and Sb by 0.5 Å", "r2SCAN_energies_along_it_eV": [1.4, 1.47, 1.49, 1.47, 1.4]}], "a_sequence_of_hops_that_repeats": [1, 2], "at_the_highest_saddle": "Nearest to the guest are 4 O at 2.08 to 2.19 Å and 2 O at 2.52 Å.", "r2SCAN_top_of_the_lowest_path_found_that_passes_through_A_as_relaxed_eV": 2.39}, "r2SCAN_as_relaxed_by_sites_in_the_supercell_eV": {"96": 1.62, "324": 1.7, "96, for the larger cell's form and saddle": 1.62}, "structures": {"about": "The cells are the host's r²SCAN ones. The atoms are those within 4.5 Å of the guest, in Å from it, as r²SCAN relaxed them. The saddle needn't lie beside the lowest form.", "space_group": "I4_1/amd (141)", "conventional_cell_ang": [[6.624, 0.0, 0.0], [0.0, 6.624, 0.0], [0.0, 0.0, 5.988]], "supercell_ang": [[-9.935, 9.935, 8.982], [9.935, -9.935, 8.982], [9.935, 9.935, -8.982]], "lowest_form": ["Sb 0.00 0.00 0.00", "O 1.86 -0.31 -0.36", "O -0.32 1.85 0.44", "O -0.30 0.78 -1.90", "O 0.81 -0.29 2.01", "O -0.58 -1.76 -1.85", "Zr -1.78 -1.97 0.42", "O -2.74 -0.37 -0.36", "O -1.76 -0.63 2.08", "O 0.03 -2.78 0.47", "Si -0.46 -0.52 -2.92", "Si -0.44 -0.45 3.06", "Zr -0.41 3.01 -1.51", "Si 3.04 -0.41 -1.49", "Zr 3.00 -0.42 1.61", "Si -0.40 3.03 1.58", "O 1.68 2.88 -1.03", "O 2.90 1.67 1.13", "O -2.49 2.88 -1.02", "O 2.88 -2.51 1.11", "O 2.95 0.80 -2.55", "O 0.81 2.94 2.64", "O 0.78 -0.54 -3.97", "Si 2.90 2.89 0.04", "O 2.92 -1.66 -2.50", "Zr -0.25 -3.90 -1.54", "O -0.50 0.78 4.11", "Si -3.93 -0.39 -1.48", "O -1.64 2.90 2.60", "O 4.20 -0.44 -0.37", "O -0.43 4.19 0.47", "O -3.74 1.71 1.14", "Si -0.24 -3.99 1.56", "Zr -3.98 -0.25 1.63", "O 1.77 -3.81 -1.09", "O -1.67 -0.42 -3.98", "O -2.42 -3.62 -0.78", "O -0.34 -1.69 4.10"], "highest_saddle": ["Sb 0.00 0.00 0.00", "O 0.48 1.80 -0.91", "O 1.80 0.48 0.91", "O 0.56 -2.07 -0.43", "O -2.07 0.56 0.43", "O -1.64 -0.45 -1.85", "O -0.45 -1.64 1.85", "Si 1.89 1.89 0.00", "Zr -1.95 -1.95 0.00", "O -0.43 1.57 2.33", "O 1.57 -0.43 -2.33", "Si 1.78 -1.82 -1.51", "Si -1.82 1.78 1.51", "Zr 1.81 -1.91 1.58", "Zr -1.91 1.81 -1.58", "O -1.77 2.94 0.39", "O 2.94 -1.77 -0.39", "O 1.80 2.94 1.16", "O 2.94 1.80 -1.16", "O 1.64 -0.49 3.34", "O -0.49 1.64 -3.34", "Si -1.67 -1.66 -2.98", "Si -1.66 -1.67 2.98", "Zr 1.66 1.68 3.05", "Zr 1.68 1.66 -3.05", "O -1.75 -2.91 -1.92", "O -2.91 -1.75 1.92", "O -3.87 -1.69 -0.43", "O -1.69 -3.87 0.43", "O 1.77 -2.93 -2.66", "O -2.93 1.77 2.66", "O 1.69 -3.88 1.13", "O -3.88 1.69 -1.13", "O -0.43 -1.69 -4.02", "O -1.69 -0.43 4.02"]}, "warnings_in_any_run_including_those_set_aside": {"cutoff_below_recommended": "The cutoff of 420 eV is below the recommended 500 eV.", "changed_orbitals": "An atom's p, d or f electrons moved to other orbitals or atoms between two SCF runs.", "neb_end_point": "The last end point is at least 0.325 eV higher than another geometry on the same side of the energy maximum, so the barrier from this end point is underestimated."}, "run_times": ["a first look at one charge, with several r²SCAN relaxations side by side, in our DFT code (97 atoms): 203 s on 16 vCPUs (AMD EPYC).", "a stretch of the search, which is many r²SCAN relaxations and elastic bands, in our DFT code, 3 runs (97 to 325 atoms): 3,977 to 6,196 s each on 16 vCPUs (AMD EPYC).", "r²SCAN single point, in our DFT code, 2 runs (97 atoms): 15 to 31 s each on 16 vCPUs (AMD EPYC).", "r²SCAN single point, at the higher cutoff and on the finer mesh, in our DFT code, 2 runs (325 atoms): 96 to 116 s each on 16 vCPUs (AMD EPYC).", "relaxations in r²SCAN and then in HSE06, in our DFT code (97 atoms): 101 s on 16 vCPUs (AMD EPYC).", "elastic bands in r²SCAN and then in HSE06, with their ends' relaxations, in our DFT code (97 atoms): 360 s on 16 vCPUs (AMD EPYC).", "HSE06 single point, in our DFT code (97 atoms): 54 s on 16 vCPUs (AMD EPYC).", "r²SCAN single points that test a closed shell against spin-polarised states, in our DFT code, 3 runs (97 to 325 atoms): 57 to 224 s each on 16 vCPUs (AMD EPYC)."]}